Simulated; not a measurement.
{"material": "Sb(0001) on TaN(11−20) (ε-TaN structure)", "family": "metal films on conducting carbides and nitrides", "design": {"metal": "Sb(0001)", "substrate": "epsilon-TaN(11-20)"}, "interface": "Sb(0001) on TaN(11−20) (ε-TaN structure)", "metal_structure": "α-arsenic", "model": "A clean film on a clean face, at 0 K. It is strained to a common cell with at least six of its atoms to a layer, and never to a smaller one or a multiple of that, even where the two lattices match, so it usually meets the face at many different sites. The work of adhesion is the work to part them, or twice the metal's surface energy if that is less. The contact angle follows from it by the Young–Dupré equation.", "method": "r²SCAN+rVV10 with PAW at 450 eV, in the DFT code. The learned potential PET-MAD searched for the face's reconstruction and the film's placing, and DFT relaxed the lowest that it found, with the ceramic's lower half held and the film's outer layers rigid. There is no dipole correction. Each material's crystal and surface energy, and an insulator's band edges, were calculated once beforehand, and aren't among this design's timed runs.", "check_against_measurements": {"summary": "The work of adhesion was compared with published wetting, mostly read at second hand (Samsonov 1980, Xiao 1996, Nicholas 1998, Frage 2002, and others). Nearly all is of liquid drops, whose works were divided by 0.78, the median ratio of the liquids' measured tensions to the calculated surface energies. Only six pairs on these crystals were scored, too few for a verdict. Changes between Ag, Cu, Co and Ni on TiN were 0.89 J/m² off, against 1.68 for predicting none. The one change of substrate was 2.7 J/m² off, against a single doubtful angle for Co on ZrN, so the least change is supported only for a change of metal. On TiN and TiC, Ag, Cu, Co and Sn came out 0.5 to 1.2 J/m² too high. Pairs that reacted in the laboratory or were disputed were left out, though some are allowed here, such as Co on TiC. The angle was not scored, and the height is unchecked. Those six are all on the rock salt structure. Two that were found later, Cu on Mo₂C and Ag on Ti₂SnC, were missed by 0.1 and 0.2 J/m². The second was calculated to wet fully, so its value is just twice silver's surface energy. The other structures are unchecked, as are films of Sb, Bi and compounds.", "properties": {"work of adhesion": {"bar": "missed, with an error in a change of 1.30 J/m² where at most 0.45 was allowed, on 4 independent changes where 8 were needed", "least_change_taken_as_resolved": "1.5 J/m²"}}}, "work_of_adhesion_J_per_m2": 0.42, "work_to_part_J_per_m2": 0.42, "work_to_part_before_sides_relax_J_per_m2": 0.44, "work_to_part_by_PET_MAD_J_per_m2": 0.18, "given_back_as_sides_relax_J_per_m2": {"film": 0.01, "ceramic": 0.01}, "contact_angle_degrees": 66, "metal_surface_energy_J_per_m2": 0.3, "ceramic_surface_energy_mean_of_both_faces_J_per_m2": 2.79, "first_layer_above_highest_ceramic_atom_angstrom": 2.9, "first_layer_to_nearest_ceramic_atom": {"Sb–Ta": {"least_angstrom": 3.46, "mean_angstrom": 3.74, "film_atoms": 8, "film_atoms_near_the_least": 4, "near_means_within_angstrom": 0.35}, "Sb–N": {"least_angstrom": 3.06, "mean_angstrom": 3.23, "film_atoms": 8, "film_atoms_near_the_least": 8, "near_means_within_angstrom": 0.35}}, "in_the_top_angstrom_of_a_cell_of_the_bare_face": "3 N and 3 Ta", "area_angstrom2": 130.5, "film_principal_strains": [0.0384, -0.0314], "angle_as_laid_between_film_shortest_in_plane_bond_and_face_shortest_repeat_degrees": 31.8, "k_mesh": [3, 2, 1], "crystals": ["TaN is indexed in P-62m, with a = 5.189 Å, c = 2.904 Å, as DFT relaxed it. It started from the Crystallography Open Database's entry 2106407, which PET-MAD relaxed first.", "Sb is indexed in R-3m, with a = 4.328 Å, c = 11.344 Å, as DFT relaxed it. It started from the Crystallography Open Database's entry 9009655, which PET-MAD relaxed first."], "structure_relaxed_by_PET_MAD": {"cell_angstrom": [[-8.988, 0.0, 0.0], [0.0, -14.521, 0.0], [0.0, 0.0, 32.209]], "elements": ["Ta", "Ta", "Ta", "Ta", "Ta", "Ta", "Ta", "Ta", "Ta", "Ta", "Ta", "Ta", "Ta", "Ta", "Ta", "N", "N", "N", "N", "N", "N", "N", "N", "N", "N", "N", "N", "N", "N", "N", "Ta", "Ta", "Ta", "Ta", "Ta", "Ta", "Ta", "Ta", "Ta", "Ta", "Ta", "Ta", "Ta", "Ta", "Ta", "N", "N", "N", "N", "N", "N", "N", "N", "N", "N", "N", "N", "N", "N", "N", "Ta", "Ta", "Ta", "Ta", "Ta", "Ta", "Ta", "Ta", "Ta", "Ta", "Ta", "Ta", "Ta", "Ta", "Ta", "N", "N", "N", "N", "N", "N", "N", "N", "N", "N", "N", "N", "N", "N", "N", "Ta", "Ta", "Ta", "Ta", "Ta", "Ta", "Ta", "Ta", "Ta", "Ta", "Ta", "Ta", "Ta", "Ta", "Ta", "N", "N", "N", "N", "N", "N", "N", "N", "N", "N", "N", "N", "N", "N", "N", "Sb", "Sb", "Sb", "Sb", "Sb", "Sb", "Sb", "Sb", "Sb", "Sb", "Sb", "Sb", "Sb", "Sb", "Sb", "Sb", "Sb", "Sb", "Sb", "Sb", "Sb", "Sb", "Sb", "Sb", "Sb", "Sb", "Sb", "Sb", "Sb", "Sb", "Sb", "Sb", "Sb", "Sb", "Sb", "Sb", "Sb", "Sb", "Sb", "Sb", "Sb", "Sb", "Sb", "Sb", "Sb", "Sb", "Sb", "Sb"], "positions_angstrom": [[-2.825, -10.165, 6.363], [-2.825, -7.261, 6.363], [-2.825, -4.356, 6.363], [-2.825, -1.452, 6.363], [-2.825, -13.069, 6.363], [-0.002, -11.617, 6.491], [-0.002, -8.712, 6.491], [-0.002, -5.808, 6.491], [-0.002, -2.904, 6.491], [-0.002, -14.521, 6.491], [-6.167, -10.166, 6.363], [-6.167, -7.261, 6.363], [-6.167, -4.357, 6.363], [-6.167, -1.453, 6.363], [-6.167, -13.07, 6.363], [-4.496, -11.617, 6.464], [-4.496, -8.713, 6.464], [-4.496, -5.809, 6.464], [-4.496, -2.904, 6.464], [-4.496, -0.0, 6.464], [-7.264, -11.617, 5.5], [-7.264, -8.713, 5.5], [-7.264, -5.809, 5.5], [-7.264, -2.905, 5.5], [-7.264, -0.0, 5.5], [-1.728, -11.617, 5.5], [-1.728, -8.713, 5.5], [-1.728, -5.808, 5.5], [-1.728, -2.904, 5.5], [-1.728, -14.521, 5.5], [-7.449, -10.165, 8.846], [-7.449, -7.261, 8.846], [-7.449, -4.357, 8.846], [-7.449, -1.452, 8.846], [-7.449, -13.07, 8.846], [-4.494, -11.617, 8.682], [-4.494, -8.713, 8.682], [-4.494, -5.809, 8.682], [-4.494, -2.904, 8.682], [-4.494, -0.0, 8.682], [-1.54, -10.165, 8.845], [-1.54, -7.261, 8.845], [-1.54, -4.357, 8.845], [-1.54, -1.453, 8.845], [-1.54, -13.07, 8.845], [-0.0, -11.617, 9.249], [-0.0, -8.713, 9.249], [-0.0, -5.809, 9.249], [-0.0, -2.905, 9.249], [-0.0, -0.0, 9.249], [-2.729, -11.617, 9.819], [-2.729, -8.713, 9.819], [-2.729, -5.808, 9.819], [-2.729, -2.904, 9.819], [-2.729, 0.0, 9.819], [-6.259, -11.617, 9.819], [-6.259, -8.713, 9.819], [-6.259, -5.808, 9.819], [-6.259, -2.904, 9.819], [-6.259, 0.0, 9.819], [-2.991, -10.168, 11.401], [-2.99, -7.261, 11.388], [-2.989, -4.353, 11.392], [-2.99, -1.448, 11.407], [-2.983, -13.069, 11.407], [-0.006, -11.621, 11.331], [-0.006, -8.714, 11.327], [-0.006, -5.807, 11.324], [-0.006, -2.901, 11.329], [-0.006, 0.003, 11.332], [-6.006, -10.167, 11.4], [-6.008, -7.26, 11.387], [-6.008, -4.352, 11.392], [-6.007, -1.447, 11.407], [-6.014, -13.068, 11.406], [-4.496, -11.62, 12.24], [-4.497, -8.717, 12.241], [-4.497, -5.807, 12.212], [-4.497, -2.901, 12.249], [-4.497, 0.001, 12.249], [-7.28, -11.623, 12.379], [-7.266, -8.716, 12.353], [-7.272, -5.805, 12.358], [-7.269, -2.897, 12.361], [-7.28, 0.008, 12.381], [-1.718, -11.626, 12.382], [-1.732, -8.718, 12.353], [-1.726, -5.806, 12.36], [-1.729, -2.899, 12.362], [-1.718, 0.006, 12.384], [-7.452, -10.162, 13.978], [-7.459, -7.257, 13.964], [-7.462, -4.347, 13.972], [-7.454, -1.445, 13.986], [-7.464, -13.066, 14.026], [-4.499, -10.157, 14.062], [-4.499, -7.258, 13.994], [-4.499, -4.348, 14.003], [-4.499, -1.446, 14.088], [-4.499, -13.064, 14.016], [-1.544, -10.162, 13.978], [-1.54, -7.257, 13.965], [-1.538, -4.347, 13.975], [-1.543, -1.445, 13.985], [-1.537, -13.065, 14.032], [-0.006, -11.594, 14.578], [-0.008, -8.693, 14.516], [-0.007, -5.807, 14.556], [-0.008, -2.914, 14.532], [-0.006, -0.01, 14.582], [-3.033, -11.602, 14.652], [-3.002, -8.691, 14.639], [-3.045, -5.809, 14.62], [-3.004, -2.922, 14.657], [-3.026, 0.002, 14.66], [-5.968, -11.603, 14.65], [-5.998, -8.692, 14.64], [-5.957, -5.81, 14.614], [-5.996, -2.922, 14.657], [-5.975, 0.001, 14.658], [-13.442, -16.446, 17.428], [-11.075, -27.437, 17.443], [-13.44, -23.816, 17.437], [-11.087, -20.137, 17.499], [-8.923, -16.547, 17.502], [-15.782, -27.444, 17.458], [-8.927, -23.879, 17.473], [-15.766, -20.153, 17.506], [-11.172, -15.362, 18.972], [-8.937, -26.271, 19.075], [-11.167, -22.657, 18.957], [-8.931, -18.981, 19.108], [-15.684, -15.359, 19.003], [-13.423, -26.311, 18.881], [-15.689, -22.66, 18.982], [-13.427, -18.969, 18.881], [-15.676, -17.915, 21.418], [-13.43, -14.285, 21.418], [-15.676, -25.176, 21.418], [-13.43, -21.546, 21.418], [-11.183, -17.915, 21.418], [-8.936, -14.285, 21.418], [-11.183, -25.176, 21.418], [-8.936, -21.546, 21.418], [-13.43, -16.705, 22.928], [-11.183, -27.596, 22.928], [-13.43, -23.966, 22.928], [-11.183, -20.335, 22.928], [-8.936, -16.705, 22.928], [-15.676, -27.596, 22.928], [-8.936, -23.966, 22.928], [-15.676, -20.335, 22.928], [-11.183, -15.495, 25.199], [-8.936, -26.386, 25.199], [-11.183, -22.756, 25.199], [-8.936, -19.125, 25.199], [-15.676, -15.495, 25.199], [-13.43, -26.386, 25.199], [-15.676, -22.756, 25.199], [-13.43, -19.125, 25.199], [-15.676, -17.915, 26.709], [-13.43, -14.285, 26.709], [-15.676, -25.176, 26.709], [-13.43, -21.546, 26.709], [-11.183, -17.915, 26.709], [-8.936, -14.285, 26.709], [-11.183, -25.176, 26.709], [-8.936, -21.546, 26.709]]}, "structure_relaxed_by_DFT": {"cell_angstrom": [[-8.988, 0.0, 0.0], [0.0, -14.521, 0.0], [0.0, 0.0, 32.209]], "elements": ["Ta", "Ta", "Ta", "Ta", "Ta", "Ta", "Ta", "Ta", "Ta", "Ta", "Ta", "Ta", "Ta", "Ta", "Ta", "N", "N", "N", "N", "N", "N", "N", "N", "N", "N", "N", "N", "N", "N", "N", "Ta", "Ta", "Ta", "Ta", "Ta", "Ta", "Ta", "Ta", "Ta", "Ta", "Ta", "Ta", "Ta", "Ta", "Ta", "N", "N", "N", "N", "N", "N", "N", "N", "N", "N", "N", "N", "N", "N", "N", "Ta", "Ta", "Ta", "Ta", "Ta", "Ta", "Ta", "Ta", "Ta", "Ta", "Ta", "Ta", "Ta", "Ta", "Ta", "N", "N", "N", "N", "N", "N", "N", "N", "N", "N", "N", "N", "N", "N", "N", "Ta", "Ta", "Ta", "Ta", "Ta", "Ta", "Ta", "Ta", "Ta", "Ta", "Ta", "Ta", "Ta", "Ta", "Ta", "N", "N", "N", "N", "N", "N", "N", "N", "N", "N", "N", "N", "N", "N", "N", "Sb", "Sb", "Sb", "Sb", "Sb", "Sb", "Sb", "Sb", "Sb", "Sb", "Sb", "Sb", "Sb", "Sb", "Sb", "Sb", "Sb", "Sb", "Sb", "Sb", "Sb", "Sb", "Sb", "Sb", "Sb", "Sb", "Sb", "Sb", "Sb", "Sb", "Sb", "Sb", "Sb", "Sb", "Sb", "Sb", "Sb", "Sb", "Sb", "Sb", "Sb", "Sb", "Sb", "Sb", "Sb", "Sb", "Sb", "Sb"], "positions_angstrom": [[-2.825, -10.165, 6.363], [-2.825, -7.261, 6.363], [-2.825, -4.356, 6.363], [-2.825, -1.452, 6.363], [-2.825, -13.069, 6.363], [-0.002, -11.617, 6.491], [-0.002, -8.712, 6.491], [-0.002, -5.808, 6.491], [-0.002, -2.904, 6.491], [-0.002, -14.521, 6.491], [-6.167, -10.166, 6.363], [-6.167, -7.261, 6.363], [-6.167, -4.357, 6.363], [-6.167, -1.453, 6.363], [-6.167, -13.07, 6.363], [-4.496, -11.617, 6.464], [-4.496, -8.713, 6.464], [-4.496, -5.809, 6.464], [-4.496, -2.904, 6.464], [-4.496, -0.0, 6.464], [-7.264, -11.617, 5.5], [-7.264, -8.713, 5.5], [-7.264, -5.809, 5.5], [-7.264, -2.905, 5.5], [-7.264, -0.0, 5.5], [-1.728, -11.617, 5.5], [-1.728, -8.713, 5.5], [-1.728, -5.808, 5.5], [-1.728, -2.904, 5.5], [-1.728, -14.521, 5.5], [-7.449, -10.165, 8.846], [-7.449, -7.261, 8.846], [-7.449, -4.357, 8.846], [-7.449, -1.452, 8.846], [-7.449, -13.07, 8.846], [-4.494, -11.617, 8.682], [-4.494, -8.713, 8.682], [-4.494, -5.809, 8.682], [-4.494, -2.904, 8.682], [-4.494, -0.0, 8.682], [-1.54, -10.165, 8.845], [-1.54, -7.261, 8.845], [-1.54, -4.357, 8.845], [-1.54, -1.453, 8.845], [-1.54, -13.07, 8.845], [-0.0, -11.617, 9.249], [-0.0, -8.713, 9.249], [-0.0, -5.809, 9.249], [-0.0, -2.905, 9.249], [-0.0, -0.0, 9.249], [-2.729, -11.617, 9.819], [-2.729, -8.713, 9.819], [-2.729, -5.808, 9.819], [-2.729, -2.904, 9.819], [-2.729, 0.0, 9.819], [-6.259, -11.617, 9.819], [-6.259, -8.713, 9.819], [-6.259, -5.808, 9.819], [-6.259, -2.904, 9.819], [-6.259, 0.0, 9.819], [-3.001, -10.167, 11.404], [-3.001, -7.261, 11.395], [-3.001, -4.355, 11.398], [-3.002, -1.45, 11.41], [-2.999, -13.069, 11.41], [0.001, -11.618, 11.335], [0.001, -8.714, 11.33], [0.0, -5.808, 11.329], [0.001, -2.902, 11.333], [0.001, -0.0, 11.338], [-5.986, -10.166, 11.404], [-5.986, -7.261, 11.395], [-5.986, -4.355, 11.398], [-5.985, -1.45, 11.41], [-5.988, -13.07, 11.409], [-4.493, -11.617, 12.223], [-4.493, -8.714, 12.218], [-4.493, -5.808, 12.204], [-4.493, -2.903, 12.227], [-4.493, 0.001, 12.228], [-7.252, -11.621, 12.352], [-7.247, -8.713, 12.334], [-7.249, -5.807, 12.338], [-7.247, -2.903, 12.342], [-7.251, 0.004, 12.355], [-1.734, -11.621, 12.352], [-1.74, -8.713, 12.334], [-1.738, -5.807, 12.339], [-1.739, -2.904, 12.342], [-1.735, 0.004, 12.355], [-7.451, -10.163, 13.939], [-7.454, -7.263, 13.928], [-7.456, -4.355, 13.935], [-7.45, -1.452, 13.948], [-7.458, -13.068, 13.97], [-4.493, -10.162, 14.016], [-4.493, -7.255, 13.972], [-4.493, -4.364, 13.982], [-4.493, -1.453, 14.038], [-4.493, -13.065, 13.996], [-1.535, -10.162, 13.937], [-1.533, -7.264, 13.928], [-1.53, -4.354, 13.936], [-1.536, -1.452, 13.947], [-1.529, -13.068, 13.973], [0.001, -11.606, 14.501], [-0.001, -8.696, 14.452], [0.002, -5.81, 14.486], [-0.0, -2.92, 14.465], [0.001, -0.007, 14.501], [-3.01, -11.601, 14.614], [-2.98, -8.696, 14.605], [-3.023, -5.816, 14.589], [-2.982, -2.924, 14.621], [-3.004, -0.004, 14.623], [-5.977, -11.602, 14.613], [-6.005, -8.696, 14.607], [-5.965, -5.815, 14.587], [-6.003, -2.924, 14.622], [-5.983, -0.004, 14.622], [-13.438, -16.463, 17.468], [-11.1, -27.442, 17.511], [-13.438, -23.823, 17.486], [-11.108, -20.145, 17.529], [-8.929, -16.563, 17.58], [-15.763, -27.448, 17.52], [-8.93, -23.867, 17.563], [-15.755, -20.154, 17.537], [-11.189, -15.371, 19.032], [-8.939, -26.29, 19.127], [-11.189, -22.653, 19.004], [-8.938, -18.998, 19.146], [-15.672, -15.371, 19.05], [-13.43, -26.31, 18.954], [-15.672, -22.654, 19.023], [-13.431, -18.979, 18.929], [-15.677, -17.913, 21.372], [-13.43, -14.282, 21.372], [-15.677, -25.173, 21.372], [-13.43, -21.543, 21.372], [-11.183, -17.913, 21.372], [-8.936, -14.282, 21.372], [-11.183, -25.173, 21.372], [-8.936, -21.543, 21.372], [-13.43, -16.703, 22.882], [-11.183, -27.594, 22.882], [-13.43, -23.963, 22.882], [-11.183, -20.333, 22.882], [-8.936, -16.703, 22.882], [-15.677, -27.594, 22.882], [-8.936, -23.963, 22.882], [-15.677, -20.333, 22.882], [-11.183, -15.492, 25.153], [-8.936, -26.384, 25.153], [-11.183, -22.753, 25.153], [-8.936, -19.123, 25.153], [-15.677, -15.492, 25.153], [-13.43, -26.384, 25.153], [-15.677, -22.753, 25.153], [-13.43, -19.123, 25.153], [-15.677, -17.913, 26.664], [-13.43, -14.282, 26.664], [-15.677, -25.173, 26.664], [-13.43, -21.543, 26.664], [-11.183, -17.913, 26.664], [-8.936, -14.282, 26.664], [-11.183, -25.173, 26.664], [-8.936, -21.543, 26.664]]}, "run_times": ["search of a film's placings with PET-MAD (168 atoms): 102 s on 16 vCPUs (AMD EPYC).", "r²SCAN+rVV10 relaxation of a slab, 5 runs (48 to 168 atoms): 46 to 669 s each on 16 vCPUs (AMD EPYC, Intel Xeon)."]}